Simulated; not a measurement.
{"property": "capture of carriers at a defect's level", "host": "monoclinic HfO₂", "formula": "HfO2", "space_group": "P2_1/c", "defect": "Nb on a site of Hf next to Sn on a site of Hf", "symbol": "Nb_Hf–Sn_Hf", "level": "(0/-1)", "series": ["Capture at the levels of Nb_Hf–Sn_Hf in monoclinic HfO₂", "Capture at the (0/-1) level of Nb_Hf in monoclinic HfO₂, alone and with a neighbouring defect", "Capture at the (0/-1) level of Sn_Hf in monoclinic HfO₂, alone and with a neighbouring defect"], "method": "Every value is calculated by DFT, and not measured, in our plane-wave PAW DFT code. Each is under its method's name: the screened hybrid HSE06; DD-r²SCAN, which is r²SCAN with a share of 1/ε∞ = 0.22 of unscreened exact exchange; the middle-range hybrid HISS; or plain r²SCAN, whose gap is too narrow. The cell has 144 sites, on r²SCAN's lattice, with one mean-value k-point and smooth cutoffs centred on 510 eV (HSE06 and HISS) and 540 eV (DD-r²SCAN and r²SCAN). Each charge's start came from a search of many sites, shapes and spins in r²SCAN and HSE06, on an earlier build. HSE06 relaxed those starts. To find two states that a downhill path joins, one charge's structure is then given the other charge and relaxed. Each method relaxed both states at those spins, and followed each along the line through the minima, with closed shells kept unpolarised. Lower electronic states were searched for at both minima's structures, and not at the other points. The points take a looser SCF tolerance than the default, which moved a test's energy by under 0.2 meV. Where the carrier leaves its orbital on the defect, the difference of the two curves is extended as a straight line. Levels have Kumagai and Oba's correction (Phys. Rev. B 89, 195205), and count from that method's own band edges. The ions beyond the cell are added, as a second vibration that a point charge displaces, to the relaxation energies, Huang–Rhys factors, light, barriers and cross-sections. Cross-sections follow Alkauskas, Yan and Van de Walle (Phys. Rev. B 90, 075202), on each method's anharmonic curves. All take HSE06's electron–phonon coupling with the bands within 26 meV of the edge, uncorrected for the cell's charge, and a point charge's Sommerfeld factor at HSE06's harmonic mean mass. That analysis is by our own code. There is no spin–orbit coupling, dispersion term, vibrational entropy or narrowing of the gap by vibrations.", "lab_check": {"result": "This kind missed most of the marks that were set before it was compared with measurements. Only its levels passed. The figures are HSE06's, mostly for Si, Ge and GaN, and no gate oxide or silicon nitride was checked.", "levels": "Passed in HSE06 and DD-r²SCAN, and missed in the other two. 55 of 57 were found, and missed by 0.13 eV on average (10% of the gap), and by up to 0.67. DD-r²SCAN's missed by 0.13, HISS's by 0.18 and r²SCAN's by 0.28. Differences within a host missed by 0.14 eV, which is 90% of their mean size, though those over 0.2 eV had the right sign in 93% of pairs. The only three in oxides (Ga₂O₃ and ZnO) were all about 0.4 eV too shallow (34 to 71% of their depth). HSE06's gaps of GaN and AlN are 8% too narrow, and the other hybrids' 5 to 16% too wide. Oxides' gaps may be further off.", "relaxation_energies": "Missed. 20 were too large by 0.17 eV on average (53% of the measured mean), as an offset and not a factor, and the other hybrids' were larger still. In GaN about 0.07 eV of that comes from how the measured ones are defined. Changes within a host were good to 28%, and those over 0.1 eV had the right sign in 96% of pairs. Ten phonon energies were 37% too low, largely as they leave out the ions beyond the cell.", "light": "Missed. All 16 energies were too low, by 0.45 eV on average (17%; DD-r²SCAN's missed by 12% and HISS's by 11%) and by up to 1.3 in ZnO, though changes over 0.2 eV within a host all had the right sign. Ten widths in GaN were within 11% on average, but their order was unreliable.", "cross_sections": "Missed badly. 30 of 44 got a value. The 16 that release under three times their relaxation energy were off by a median factor of 10, and by up to 10⁵. The other 14 were off by a median factor of about 6,000, and by up to 10¹⁰ or more, nearly all too low, as were all 7 at attractive centres.", "barriers": "Missed. The cross-sections' own had a value for only 11, which missed by 0.02 eV on average, or as much as their size. Of the 16 classical barriers on the curves, 8 were under 0.1 eV, and the rest were 0.12 to 2.3 eV. So a high barrier or a small cross-section here doesn't show that the real capture is slow."}, "known_error": "A random sample, of 69 levels of 25 defects, was repeated in HSE06 in a cell about twice as large, at one k-point. In gaps over 2 eV the levels moved by 0.3% of the gap on average, the relaxation energies by 1.5% of their mean and the barriers by 5% of theirs. In narrower gaps those were 1.3%, 7% and 27%, the last mostly in a few cases. Cross-sections typically moved under twofold, but at worst by over 10⁵ (in Ge). By the later, fuller set of those repeats, about one in nine distances between the minima, and one in seven Huang–Rhys factors, moved by 10% or more. Searching 26 crossings in all coordinates changed their barriers by about 20% of their mean, and lowered 5 by over 0.1 eV. In a small cell, VASP's HSE06 repeated 172 sums of the two relaxation energies to 0.3% of their mean in the wider gaps, and to 0.5% in the narrower. In one more it ended in another electronic state, and was 55% higher. A barrier that rests on an extended curve is rough. Searching 61 defects again, with three times the random moves, found a lower state at 7 of their 183 stable charges (4%).", "definitions": "Q is the mass-weighted distance along the straight line from the higher charge's minimum (x = 0) to the lower's (x = 1). A charge's relaxation energy is its energy at the other's structure above its own minimum. Its phonon energy is from the cell's curvature along Q about that minimum, and its Huang–Rhys factor counts the phonons in its relaxation. A barrier on the curves is the least classical energy at which the two states meet, with the carrier at its band's edge. Tunnelling or a crossing off the line can make a real activation energy far lower, and a repulsive centre's field adds to it. Marcus's is (released − λ)²/4λ, for the mean relaxation energy λ, where the two are within twofold. A capture is inverted if it releases more than the final charge's relaxation energy. Light's energies are vertical ones, between the level and that band's edge. They're given where they lie in the gap and both charges keep the carrier on the defect, and don't show that it glows. A width is at half height, for a Gaussian. It takes one vibration along the line for all those in the cell, and so is narrower than they would give wherever soft and stiff ones both take part. A cross-section is for direct capture by many phonons alone, into one final structure, and is the coefficient over √(3kT/m), with the density-of-states mass. It leaves out capture through excited or hydrogen-like states, other vibrations, Auger capture and light, so a real one can be far larger. The carrier is taken to be in its band, though many oxides trap holes by themselves. A host's atom between the sites, with an empty site beside it, has sometimes just swung aside by about 1 Å, with its bonds whole. A small v is a vacancy.", "notes_with_values_in_HSE06_unless_they_name_another_method": ["In this host HSE06 traps a hole with no defect, about 0.11 eV from its band's edge. So a defect binds one only by as much as its level is deeper than that.", "Some of these results are doubtful; see the notes after them."], "band_gap_eV": {"HSE06": 5.72, "DD-r²SCAN": 6.58, "HISS": 6.58, "r²SCAN": 4.59}, "level_above_valence_band_eV": {"HSE06": 4.57, "DD-r²SCAN": 4.91, "HISS": 5.08, "r²SCAN": 3.79}, "distance_between_the_minima_u½Å": {"HSE06": 1.46, "DD-r²SCAN": 1.47, "HISS": 1.45, "r²SCAN": 1.42}, "longest_move_of_an_atom_Å": {"HSE06": 0.12, "DD-r²SCAN": 0.12, "HISS": 0.12, "r²SCAN": 0.12}, "part_of_each_relaxation_energy_from_ions_beyond_the_cell_eV": 0.28, "states": [{"charge": 0, "net_spin_μB": 1, "structure_in_HSE06": "One Sn lies on a 7-fold site of Hf, with 7 O at 2.03 to 2.36 Å. One Nb lies on a 7-fold site of Hf, with 7 O at 1.98 to 2.27 Å. Those two atoms are 3.40 Å apart.", "relaxation_energy_eV": {"HSE06": 0.92, "DD-r²SCAN": 0.97, "HISS": 1.02, "r²SCAN": 0.81}, "phonon_energy_meV": {"HSE06": 51, "DD-r²SCAN": 53, "HISS": 56, "r²SCAN": 47}, "Huang_Rhys_factor": {"HSE06": 16.0, "DD-r²SCAN": 16.0, "HISS": 17.0, "r²SCAN": 15.0}}, {"charge": -1, "net_spin_μB": 2, "structure_in_HSE06": "One Sn lies on a 7-fold site of Hf, with 7 O at 2.04 to 2.40 Å. One Nb lies on a 7-fold site of Hf, with 7 O at 2.10 to 2.27 Å. Those two atoms are 3.41 Å apart.", "relaxation_energy_eV": {"HSE06": 0.88, "DD-r²SCAN": 0.95, "HISS": 1.01, "r²SCAN": 0.75}, "phonon_energy_meV": {"HSE06": 49, "DD-r²SCAN": 51, "HISS": 53, "r²SCAN": 45}, "Huang_Rhys_factor": {"HSE06": 16.0, "DD-r²SCAN": 17.0, "HISS": 17.0, "r²SCAN": 14.0}}], "electron_capture": {"reaction": "Nb_Hf–Sn_Hf(0) + e⁻ → Nb_Hf–Sn_Hf(-1)", "centre": "neutral", "energy_released_eV": {"HSE06": 1.15, "DD-r²SCAN": 1.67, "HISS": 1.5, "r²SCAN": 0.79}, "barrier_rests_on_an_extended_curve_in": "r²SCAN", "barrier_on_the_curves_eV": {"HSE06": 0.02, "HISS": 0.06, "r²SCAN": 0.0}, "Marcus's_barrier_eV": {"HSE06": 0.02, "DD-r²SCAN": 0.13, "HISS": 0.06, "r²SCAN": 0.0}, "emitted_light_eV": {"HSE06": 0.27, "DD-r²SCAN": 0.72, "HISS": 0.49}, "its_width_at_0_K_eV": {"DD-r²SCAN": 0.56}, "absorbed_light_that_frees_the_carrier_eV": {"HSE06": 2.07, "DD-r²SCAN": 2.65, "HISS": 2.52, "r²SCAN": 1.6}, "direct_multiphonon_cross_section_at_300_K_cm²": {"HSE06": 2.4e-15, "DD-r²SCAN": 1.8e-16, "HISS": 9.3e-16, "r²SCAN": 3.9e-15}, "its_range_among_the_hybrids_in_decades": 1.1, "in_HSE06": {"coupling_eV_per_u½Å": 0.025, "coupling_taken_at": "Nb_Hf–Sn_Hf(-1)", "Sommerfeld_factor_at_300_K": 1.0, "coefficient_at_300_K_cm³_per_s": 2.2e-08, "cross_section_cm²": {"150 K": 3.2e-15, "450 K": 2e-15}, "its_activation_energy_near_300_K_eV": -0.01}}, "hole_capture": {"reaction": "Nb_Hf–Sn_Hf(-1) + h⁺ → Nb_Hf–Sn_Hf(0)", "centre": "attractive", "energy_released_eV": {"HSE06": 4.57, "DD-r²SCAN": 4.91, "HISS": 5.08, "r²SCAN": 3.79}, "barrier_rests_on_an_extended_curve_in": "HSE06, DD-r²SCAN, HISS and r²SCAN", "barrier_on_the_curves_eV": {"HSE06": "over 2.5", "DD-r²SCAN": "over 2.5", "HISS": "over 2.5", "r²SCAN": "over 2.5"}, "Marcus's_barrier_eV": {"HSE06": "over 2.5", "DD-r²SCAN": "over 2.5", "HISS": "over 2.5", "r²SCAN": "over 2.5"}, "emitted_light_eV": {"HSE06": 3.65, "DD-r²SCAN": 3.93, "HISS": 4.05, "r²SCAN": 2.98}, "its_width_at_0_K_eV": {"HSE06": 0.55, "DD-r²SCAN": 0.56, "HISS": 0.59, "r²SCAN": 0.52}, "absorbed_light_that_frees_the_carrier_eV": {"HSE06": 5.45, "DD-r²SCAN": 5.86, "HISS": 6.08, "r²SCAN": 4.54}, "doubts_on_the_cross_section": "In HSE06 the capture releases over three times its relaxation energy, where one vibration gives far too little, and other routes usually take over. An attractive centre often captures much faster through its hydrogen-like states.", "direct_multiphonon_cross_section_at_300_K_cm²": {"HSE06": "under 1e-24", "DD-r²SCAN": "under 1e-24", "HISS": "under 1e-24", "r²SCAN": "under 1e-24"}, "in_HSE06": {"coupling_eV_per_u½Å": 0.03, "coupling_taken_at": "Nb_Hf–Sn_Hf(0)", "Sommerfeld_factor_at_300_K": 15.0}}, "agreement_between_methods": {"the_level_lies": {"in the gap's upper half": "HSE06, DD-r²SCAN, HISS and r²SCAN"}, "the_lower_barrier_on_the_curves_is": {"the electron's": "HSE06, DD-r²SCAN, HISS and r²SCAN"}, "the_electron's_capture_is": {"inverted": "HSE06, DD-r²SCAN, HISS and r²SCAN"}, "the_hole's_capture_is": {"inverted": "HSE06, DD-r²SCAN, HISS and r²SCAN"}, "range_of_λ_among_the_hybrids_as_percent_of_its_mean": 12}, "atoms_in_HSE06": {"orbital_that_takes_the_carrier": "By Löwdin's projections at x = 0.5 and one k-point, which can make like atoms differ, it has 74% on Nb1 (mostly d), and 1% on the half of the atoms that is furthest from the defect.", "bonds_and_near_distances_that_change_most_Å_from_0_to_-1": ["O1–Nb1 1.980 → 2.110", "Hf1–O1 2.095 → 2.006", "O7–Nb1 2.132 → 2.214", "O3–Nb1 2.032 → 2.104", "Hf2–O7 2.242 → 2.178", "O9–Nb1 2.157 → 2.218"], "columns": "atom | place at x = 0, in Å from the defect's middle | move to x = 1, in Å | moments at x = 0 and 1, in μB | Bader charges likewise", "nearest_atoms": ["Sn1 | 0.22 1.08 -1.29 | 0.02 -0.01 0.03 | 0.02 0.03 | 2.60 2.60", "Nb1 | -0.22 -1.08 1.29 | -0.06 -0.03 0.02 | 0.76 1.48 | 2.57 2.14", "O1 | 0.93 0.36 0.57 | 0.05 0.05 -0.02 | 0.01 0.05 | -1.30 -1.33", "O2 | 1.93 2.13 -1.02 | 0.02 0.01 -0.03 | 0.00 0.00 | -1.35 -1.35", "O3 | 1.42 -2.25 1.58 | 0.06 0.02 0.00 | 0.02 0.03 | -1.33 -1.34", "O4 | 1.35 -0.44 -2.06 | 0.01 0.00 -0.01 | 0.00 0.00 | -1.34 -1.35", "O5 | 0.49 -0.47 3.15 | 0.02 0.03 0.03 | 0.01 0.03 | -1.33 -1.34", "O6 | -0.45 2.47 -2.71 | 0.00 -0.01 0.01 | 0.00 0.00 | -1.38 -1.38", "O7 | -1.79 0.00 2.26 | -0.10 0.03 0.06 | 0.02 0.04 | -1.38 -1.40", "O8 | -1.33 -0.06 -0.35 | -0.04 0.02 -0.02 | 0.01 0.02 | -1.36 -1.38", "O9 | -0.84 -2.58 -0.12 | -0.04 -0.04 -0.06 | 0.03 0.04 | -1.39 -1.40", "O10 | -0.88 2.60 -0.12 | 0.00 0.01 0.00 | 0.01 0.00 | -1.39 -1.39", "O11 | -1.32 -2.66 2.49 | -0.03 -0.04 0.01 | 0.01 0.03 | -1.39 -1.40", "O12 | -0.97 -0.03 -3.00 | 0.00 -0.01 -0.01 | 0.00 0.00 | -1.39 -1.39", "Hf1 | 2.68 1.48 0.86 | -0.02 -0.01 -0.01 | 0.00 0.02 | 2.77 2.75", "Hf2 | -2.88 -1.55 3.46 | 0.00 0.01 0.00 | 0.01 0.02 | 2.77 2.77"]}, "curves_in_HSE06": {"columns": "x | Q in u½Å | the cell's energy in eV above its own minimum, of Nb_Hf–Sn_Hf(0) | of Nb_Hf–Sn_Hf(-1). Brackets mark a point that the curve leaves out, as one charge's electrons are changing their state there or before it, and a dash one that wasn't obtained.", "points": ["-1.93 | -2.82 | 2.587 | –", "-1.42 | -2.07 | 1.399 | –", "-0.94 | -1.37 | 0.605 | (1.811)", "-0.46 | -0.67 | 0.145 | 1.231", "0.00 | 0.00 | 0.000 | 0.594", "0.25 | 0.36 | 0.041 | 0.337", "0.50 | 0.73 | 0.163 | 0.151", "0.75 | 1.09 | 0.362 | 0.038", "1.00 | 1.46 | 0.636 | 0.000", "1.48 | 2.16 | 1.363 | 0.140", "2.00 | 2.91 | 2.415 | 0.599", "2.52 | 3.68 | (3.781) | 1.398", "3.08 | 4.50 | – | 2.598"]}, "host_crystal": {"primitive_cell_Å": ["5.1136 0.0000 -0.0068", "0.0000 5.1816 0.0000", "-0.8647 0.0000 5.2237"], "supercell_matrix": [[-1, 2, -1], [1, 2, 1], [2, -1, -1]], "nearest_image_Å": 12.4, "means_over_directions_in_r²SCAN": {"optical_permittivity": 4.55, "static_permittivity": 17.6, "mean_longitudinal_optical_phonon_meV": 83}, "masses_of_one_band_and_valley_in_HSE06": {"electron": {"density_of_states": 1.6, "harmonic_mean": 1.3}, "hole": {"density_of_states": 3.1, "harmonic_mean": 2.7}}}, "notes_on_the_results": {"notes_with_values_in_HSE06_unless_they_name_another_method": ["Nb_Hf–Sn_Hf(-1) is never the lowest charge (a negative U), by at least 0.05 eV: 0 and -2 are equal at 4.52 eV from the valence band's edge."]}, "run_times": ["HSE06 relaxation and search for lower electronic states in our DFT code, 3 runs (144 atoms): 46 to 53 s each on one H100.", "HSE06 in our DFT code: both charges' relaxations, the points of both curves, and the searches for lower electronic states (144 atoms): 387 s on one H100.", "HSE06 relaxation of the perfect supercell, and band edges in the primitive cell, in our DFT code (144 atoms): 19 s on one H200.", "HSE06 electron–phonon couplings with the band edges in our DFT code (144 atoms): 257 s on one H100.", "DD-r²SCAN in our DFT code: both charges' relaxations, the points of both curves, and the searches for lower electronic states (144 atoms): 489 s on one H100.", "DD-r²SCAN relaxation of the perfect supercell, and band edges in the primitive cell, in our DFT code (144 atoms): 17 s on one H200.", "HISS in our DFT code: both charges' relaxations, the points of both curves, and the searches for lower electronic states (144 atoms): 413 s on one H100.", "HISS relaxation of the perfect supercell, and band edges in the primitive cell, in our DFT code (144 atoms): 49 s on one H200.", "r²SCAN in our DFT code: both charges' relaxations, the points of both curves, and the searches for lower electronic states (144 atoms): 1,555 s on 32 vCPUs (Intel Xeon 6975P-C).", "r²SCAN relaxation of the perfect supercell, and band edges in the primitive cell, in our DFT code (144 atoms): 20 s on 32 vCPUs (AMD EPYC)."]}